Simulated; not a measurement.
{"material": "amorphous Ge₄₇S₅₃", "family": "infrared chalcogenide glasses", "design": {"base": "Ge", "second": "S", "second_percent": 53, "third": null, "third_percent": 0, "fourth": null, "fourth_percent": 0}, "nominal_atomic_percent": {"Ge": 47.0, "S": 53.0}, "method": "One cell of this glass, which learned potentials quenched from the melt and DFT then relaxed. One cell's values scatter about the glass's. The melts were cooled under a load, which was chosen to bring six trial glasses near their measured densities. So fast a quench leaves more disorder than a real glass has, and the composition may really crystallise or unmix. VASP then calculated the cells in r²SCAN+rVV10 at one k-point, without spin. A learned potential proposes how the ions follow a strain or a field, and directions in which it slides are pinned. That can leave one cell's modulus a fifth too high. The moduli are Voigt's averages, an upper bound. Neighbours are counted within 0.4 Å of the sum of their covalent radii but not across four-membered rings, and their means are over the atoms. The mean bond length averages each kind of bond's median. The formation energy is from the elements' crystals and molecules, with no correction. The electrons' responses are plain r²SCAN's. The spectrum is of independent electrons on a finer mesh, with the empty bands raised by HSE06's shift. Tauc's line is fitted where α is 100,000 to 400,000 per cm. The index is at 1550 nm, from that spectrum alone. The index leaves out the defects' absorption, below the Tauc gap or under 0.25 eV in r²SCAN. A nearly gapless cell's index can be a fifth from the others'.", "check_against_measurements": {"summary": "Against measurements on chalcogenide films and glasses, this method's mean error, and its root-mean-square error in a change, were: density 3% low and 4% (32 cases, and 1 with no value); Young's modulus 14% low and 20% (32 cases); index 7% high and 11% (18 cases); dielectric constant κ 4% high and 24% (8 cases, and 2 with no value); Tauc gap 22% low and 29% (27 cases). Over amorphous materials of all sorts, they were 1% high and 2% for 50 bond lengths, and 1% high and 13% for 53 coordination numbers. Between like materials the Tauc gap did no better than predicting no change. There were too few cases to judge dielectric constant κ. No formation energy or thermal conductivity was compared.", "properties": {"density": {"bar": "met", "least_change_taken_as_resolved": "10%"}, "Young's modulus": {"bar": "missed, with an error in a change of 20%, against a bar of 13% and 44% for predicting no change", "least_change_taken_as_resolved": "22%"}, "refractive index": {"bar": "missed, with an error in a change of 11%, against a bar of 3.5% and 22% for predicting no change", "least_change_taken_as_resolved": "13%"}, "mean bond length": {"bar": "missed, with an error in a change of 2.7% among films, against a bar of 2% and 22% for predicting no change", "least_change_taken_as_resolved": "4%"}, "mean coordination number": {"bar": "missed, with an error in a change of 13% (15% among films), against a bar of 10% and 69% for predicting no change", "least_change_taken_as_resolved": "17%"}}, "failed": {"Tauc gap, between like materials": "an error in a change of 29%, against a bar of 9% and 24% for predicting no change"}}, "atoms_in_the_cell": {"Ge": 47, "S": 53}, "density_g_per_cm3": 3.392, "youngs_modulus_gpa": 30.418, "mean_coordination": 2.9, "mean_bond_length_angstrom": 2.348, "formation_energy_ev_per_atom": -0.183, "bulk_modulus_gpa": 18.148, "shear_modulus_gpa": 12.46, "failures": [], "structure_from_the_learned_potential": {"cubic_cell_side_angstrom": 13.507, "positions_angstrom": {"Ge": [[6.898, 3.178, 10.422], [12.211, 9.129, 8.395], [9.901, 1.2, 11.171], [6.765, 8.445, 6.817], [6.892, 10.847, 7.058], [8.927, 7.288, 6.489], [0.831, 3.034, 0.147], [5.281, 8.356, 4.816], [6.52, 4.413, 4.678], [7.097, 0.051, 4.805], [4.329, 5.368, 7.173], [1.744, 0.67, 2.273], [9.113, 9.213, 0.655], [10.433, 2.502, 8.38], [5.085, 11.854, 12.527], [11.004, 3.278, 12.225], [0.884, 0.418, 9.622], [5.696, 9.326, 2.453], [2.242, 7.208, 3.826], [4.16, 11.125, 9.813], [5.238, 1.643, 2.588], [12.648, 3.313, 1.932], [10.504, 9.527, 11.108], [4.158, 10.967, 1.211], [6.621, 0.342, 12.427], [9.126, 11.827, 7.135], [11.665, 7.786, 1.1], [11.832, 7.427, 11.351], [4.076, 12.624, 5.789], [0.044, 6.086, 7.009], [3.458, 8.609, 7.72], [12.849, 5.228, 3.519], [10.438, 5.403, 10.964], [11.245, 11.733, 10.213], [5.502, 6.064, 11.765], [9.594, 5.045, 3.438], [3.022, 3.937, 0.957], [1.054, 1.939, 6.311], [10.758, 2.604, 5.604], [5.75, 4.031, 0.06], [8.81, 5.545, 8.35], [3.871, 1.774, 8.509], [10.617, 8.808, 5.037], [1.127, 3.839, 9.365], [11.978, 1.48, 3.51], [3.388, 7.587, 0.416], [8.93, 1.645, 1.695]], "S": [[2.169, 6.107, 1.696], [0.235, 0.012, 3.781], [11.024, 4.883, 8.737], [10.047, 8.915, 8.9], [10.68, 10.976, 5.81], [7.925, 6.386, 4.514], [5.012, 4.352, 10.212], [10.611, 0.179, 2.382], [8.837, 0.362, 6.146], [13.167, 7.174, 13.126], [7.874, 3.558, 12.361], [10.766, 3.942, 0.882], [4.355, 6.26, 4.658], [7.856, 10.012, 2.318], [2.427, 2.729, 2.931], [2.422, 9.599, 0.672], [1.049, 0.753, 0.174], [8.527, 9.826, 12.112], [5.294, 12.163, 8.077], [2.729, 3.496, 7.242], [2.395, 2.135, 10.391], [12.835, 11.261, 8.701], [5.32, 1.19, 5.512], [11.18, 9.97, 1.111], [5.596, 10.113, 11.151], [11.34, 4.98, 5.248], [5.143, 1.727, 0.013], [3.345, 12.598, 11.257], [1.151, 5.366, 4.878], [2.426, 9.957, 9.115], [5.539, 7.566, 1.056], [13.24, 3.617, 11.773], [3.528, 9.552, 5.715], [9.378, 12.527, 9.246], [12.748, 8.368, 6.342], [13.19, 2.151, 8.357], [6.506, 0.98, 10.278], [3.486, 12.668, 2.619], [3.228, 6.629, 11.951], [7.91, 3.411, 8.341], [2.272, 0.198, 7.436], [5.425, 7.854, 8.525], [11.898, 13.462, 11.432], [2.414, 6.649, 7.817], [6.534, 3.854, 2.346], [6.4, 11.41, 4.931], [7.175, 0.111, 2.578], [9.587, 7.01, 0.695], [13.369, 7.755, 9.735], [8.425, 6.316, 10.419], [8.753, 0.08, 13.071], [8.823, 2.975, 4.355], [12.608, 7.432, 3.086]]}}, "structure_relaxed_by_dft": {"cubic_cell_side_angstrom": 13.578, "positions_angstrom": {"Ge": [[6.891, 2.889, 10.655], [12.053, 9.254, 8.439], [9.977, 1.214, 11.767], [6.963, 8.418, 6.957], [7.004, 10.855, 7.045], [9.205, 7.452, 6.554], [0.8, 3.116, 0.034], [5.419, 8.268, 5.004], [7.05, 4.385, 4.803], [7.089, 0.061, 4.886], [4.649, 5.373, 7.383], [1.833, 0.753, 2.166], [8.964, 9.19, 0.624], [9.982, 1.457, 9.248], [4.446, 12.245, 12.849], [11.075, 3.41, 12.336], [1.002, 0.257, 9.296], [5.693, 9.337, 2.634], [2.492, 7.133, 3.906], [3.993, 11.343, 9.771], [5.279, 1.911, 2.716], [12.818, 3.521, 1.927], [10.305, 9.505, 11.212], [4.167, 11.0, 1.387], [6.485, 0.154, 12.907], [9.114, 12.081, 7.173], [11.597, 7.801, 1.07], [11.678, 7.382, 11.387], [4.159, 12.535, 5.914], [13.125, 6.083, 7.652], [3.694, 8.518, 7.99], [13.101, 5.403, 3.537], [10.405, 5.316, 10.732], [11.112, 11.77, 10.511], [5.631, 6.044, 11.793], [9.871, 5.233, 3.466], [3.047, 4.071, 0.653], [1.742, 1.753, 5.47], [11.131, 2.718, 5.797], [5.959, 4.105, 0.089], [9.028, 5.138, 7.779], [3.861, 1.659, 8.605], [10.606, 9.198, 5.121], [1.176, 3.844, 8.148], [12.081, 1.77, 3.555], [3.466, 7.628, 0.455], [8.991, 1.919, 1.852]], "S": [[2.229, 6.121, 1.647], [0.299, 0.296, 3.832], [11.285, 4.763, 8.684], [9.889, 9.071, 8.963], [10.867, 11.308, 6.161], [8.169, 6.512, 4.519], [5.07, 4.189, 10.39], [10.787, 0.493, 2.298], [8.868, 0.498, 6.136], [13.074, 7.155, 13.133], [7.97, 3.503, 12.5], [10.884, 4.154, 0.89], [4.531, 6.183, 4.816], [7.869, 10.047, 2.352], [2.534, 2.845, 2.678], [2.428, 9.555, 0.908], [0.987, 0.796, 0.139], [8.261, 9.641, 12.126], [5.413, 12.162, 8.117], [3.241, 3.52, 6.999], [1.948, 2.404, 9.852], [12.819, 11.237, 9.144], [5.304, 1.081, 5.704], [11.071, 9.979, 0.868], [5.213, 10.579, 11.429], [11.563, 5.069, 5.251], [5.169, 1.869, 0.23], [2.975, 13.164, 10.512], [1.243, 5.461, 4.926], [2.423, 9.919, 9.145], [5.607, 7.637, 1.124], [13.232, 3.525, 11.708], [3.662, 9.412, 5.941], [9.234, 12.652, 9.416], [12.593, 8.529, 6.441], [13.501, 2.326, 6.848], [6.306, 0.735, 10.757], [3.361, 12.738, 2.77], [3.358, 6.687, 12.032], [8.025, 2.599, 8.755], [2.366, 0.138, 7.209], [5.743, 8.167, 8.861], [11.823, 13.384, 11.833], [2.744, 6.542, 8.09], [6.299, 4.133, 2.423], [6.574, 11.438, 4.916], [7.25, 0.312, 2.702], [9.521, 7.005, 0.674], [13.219, 7.7, 9.702], [8.441, 5.961, 9.926], [8.738, 0.043, 13.327], [9.037, 3.111, 4.202], [12.514, 7.558, 3.082]]}}, "run_times": ["melt and quench on a learned NEP in LAMMPS, and an anneal on PET-MAD-S 1.6, 6 runs (100 atoms): 1,607 to 1,639 s each on 4 vCPUs (AMD EPYC).", "r²SCAN+rVV10 relaxation in VASP, 6 runs (100 atoms): 369 to 1,785 s each on 16 vCPUs (AMD EPYC, Intel Xeon).", "r²SCAN response to a field in VASP, 4 runs (100 atoms): 1,000 to 2,429 s each on 16 vCPUs (AMD EPYC, Intel Xeon).", "r²SCAN+rVV10 force constants in VASP, 4 runs (100 atoms): 405 to 638 s each on 16 vCPUs (AMD EPYC, Intel Xeon).", "r²SCAN+rVV10 elastic constants in VASP, 6 runs (100 atoms): 585 to 850 s each on 16 vCPUs (AMD EPYC, Intel Xeon).", "HSE06 levels in VASP, 4 runs (100 atoms): 92 to 110 s each on 16 vCPUs (AMD EPYC, Intel Xeon).", "r²SCAN optical spectrum in VASP, 4 runs (100 atoms): 360 to 584 s each on 16 vCPUs (AMD EPYC, Intel Xeon)."]}